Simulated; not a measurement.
{"formula": "K2CdP2O6", "space_group": "C2/m", "property": "spin–orbit splittings at the band edges", "method": {"name": "r²SCAN with spin–orbit coupling", "program": "dft", "known_error": "In our tests on 11 semiconductors with no atom heavier than tellurium, r²SCAN's split-off energies were typically 5% under the measured ones (in Carrier and Wei, arXiv:cond-mat/0403409), while its gaps are usually too narrow, and its spin splittings have had only one test against measurement (Sakano et al., arXiv:1205.3005)."}, "notes": ["The bands, and so the gap, were made self-consistent with spin–orbit coupling, with no atom moved.", "The crystal has an inversion, which with time reversal keeps every level twofold, so no band's spins are split.", "Coordinates of k are in the reciprocal axes of the conventional cell.", "The remaining notes are on the crystal's structure and ground state.", "The gap in r²SCAN is typically 20 to 30% too narrow, by our tests."], "values": {"r²SCAN_gap_without_the_coupling_eV": 4.23, "r²SCAN_gap_with_the_coupling_eV": 4.23, "valence_top_at": "near k = (0.49, 0.5, −0.5)", "conduction_bottom_at": "zone-boundary point k = (0, 0, 0.5)", "valence_spin_splitting_meV": 0, "valence_spin_splitting_coefficient_α_eV_Å": 0, "conduction_spin_splitting_meV": 0, "conduction_spin_splitting_coefficient_α_eV_Å": 0}, "structure": {"cell": {"a": 9.927, "b": 5.659, "c": 6.614, "beta": 121.98}, "sites": [["K", "4i", 0.2135, 0, 0.6943], ["Cd", "2a", 0, 0, 0], ["P", "4i", 0.4565, 0, 0.3096], ["O", "4i", 0.2754, 0, 0.1716], ["O", "8j", 0.0258, 0.2746, 0.2702]], "relaxed_in": "r²SCAN", "starting_structure": "a calculated one from the Alexandria database"}, "ground_state": {"method": "r²SCAN", "program": "dft", "energy_above_hull_meV_per_atom": 31, "magnetic_order": "none"}, "notes_on_the_results": {"notes": ["Without the coupling, neither edge is a threefold level that lies clear of the other bands, so no split-off energy is given."]}, "run_times": {"this_property": ["r²SCAN+SOC single point with band energies (11 atoms, 60 k-points, with a search for the band edges over many further k-points): 16 s on 16 vCPUs (Intel Xeon)."]}}